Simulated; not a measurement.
{"formula": "Li2YReN4", "space_group": "C2", "property": "Bader charges", "method": {"name": "r²SCAN, with Bader's analysis of the density", "program": "our DFT code", "known_error": "In our tests on over 100 crystals, our DFT code's and VASP's mean charges of an element differed by 0.01 e in the median, and by about 0.3 e at most, in perchlorates, where our DFT code's match a calculation with all the electrons."}, "notes": ["Sites are numbered by element in the order of the structure's list, and are given only where an element's atoms differ by 0.05 e or more.", "A Bader charge is not an oxidation state: in a salt it's usually smaller, and in an alloy it also counts how the atoms share the space.", "Our own script averages the atoms' charges, and gives any maximum of the density on a bond between two like atoms of a non-metal or metalloid to those atoms.", "The values leave out spin–orbit coupling.", "The remaining notes are on the crystal's structure and ground state.", "The gap in r²SCAN is typically 20 to 30% too narrow, by our tests."], "values": {"mean_charges_e": {"Li": 0.89, "Y": 2.06, "Re": 2.3, "N": -1.53}, "charges_of_unlike_sites_e": {"N1": -1.48, "N2": -1.5, "N3": -1.56, "N4": -1.6}, "mean_basin_volumes_Å3": {"Li": 3.5, "Y": 14.5, "Re": 12.6, "N": 19.7}}, "structure": {"cell": {"a": 10.975, "b": 6.926, "c": 7.801, "beta": 130.34}, "sites": [["Li", "4c", 0.0555, 0, 0.3168], ["Li", "4c", 0.2482, 0.759, 0.8201], ["Y", "4c", 0.0501, 0.5025, 0.3131], ["Re", "4c", 0.2429, 0.25, 0.8318], ["N", "4c", 0.0828, 0.2274, 0.8384], ["N", "4c", 0.0831, 0.7705, 0.875], ["N", "4c", 0.1991, 0.4798, 0.6871], ["N", "4c", 0.2466, 0.0384, 0.6937]], "relaxed_in": "r²SCAN", "starting_structure": "a calculated one from the Alexandria database"}, "ground_state": {"method": "r²SCAN", "program": "our DFT code", "energy_above_hull_meV_per_atom": 80, "magnetic_order": "none"}, "run_times": {"this_property": ["Our DFT code, r²SCAN single point with Bader charges (16 atoms, 180 k-points): 12 s on 16 vCPUs (Intel Xeon)."]}}